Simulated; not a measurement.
{"formula": "NaBN2H6", "space_group": "P2_1/c", "property": "electric field gradients and quadrupole couplings", "method": {"name": "r²SCAN", "program": "dft", "known_error": "In our tests on 74 crystals, 83 quadrupole couplings of various elements lay typically 10% from the measured ones, and within 25% four times in five, though small ones can be far off."}, "notes": ["The gradients are for atoms at rest. Vzz is the tensor's principal value of largest size. A coupling is the size of eQVzz/h, for the isotope's tabulated quadrupole moment Q (Stone, IAEA, INDC(NDS)-0833, 2021). A site's number counts its element's sites in the structure's order.", "Our tests had no ²H, and no ¹⁴N in a molecule. Where water or a CH₃, NH₃ or NH₄ group turns, a measured coupling is an average, and can be far smaller.", "The remaining notes are on the crystal's structure and ground state.", "The gap in r²SCAN is typically 20 to 30% too narrow, by our tests."], "caution": "Some of these results are doubtful; see the notes after them.", "structure": {"cell": {"a": 5.032, "b": 7.804, "c": 10.152, "beta": 116.59}, "sites": [["Na", "4e", 0.1423, 0.0921, 0.3278], ["B", "4e", 0.1556, 0.737, 0.9589], ["N", "4e", 0.0693, 0.6936, 0.5756], ["N", "4e", 0.3103, 0.6005, 0.692], ["H", "4e", 0.0652, 0.1775, 0.6453], ["H", "4e", 0.0989, 0.1074, 0.9686], ["H", "4e", 0.2671, 0.6498, 0.4117], ["H", "4e", 0.3427, 0.6228, 0.0126], ["H", "4e", 0.4298, 0.6872, 0.7713], ["H", "4e", 0.452, 0.5575, 0.652]], "relaxed_in": "r²SCAN", "starting_structure": "a measured one from the Crystallography Open Database"}, "values": {"sites": {"Na": {"Vzz_1e21_V_per_m2": -2.36, "asymmetry": 0.45, "isotope": "23Na", "quadrupole_coupling_size_MHz": 5.93, "highest_NQR_line_MHz": 3.06}, "B": {"Vzz_1e21_V_per_m2": 0.31, "asymmetry": 0.33, "Vzz_axis": "at 79° to the line to its nearest atom, an H", "isotope": "11B", "quadrupole_coupling_size_MHz": 0.301, "highest_NQR_line_MHz": 0.153}, "N1": {"Vzz_1e21_V_per_m2": -11.1, "asymmetry": 0.91, "isotope": "14N", "quadrupole_coupling_size_MHz": 5.47, "highest_NQR_line_MHz": 5.35}, "N2": {"Vzz_1e21_V_per_m2": -10.6, "asymmetry": 0.58, "isotope": "14N", "quadrupole_coupling_size_MHz": 5.26, "highest_NQR_line_MHz": 4.71}, "H1": {"Vzz_1e21_V_per_m2": 1.72, "asymmetry": 0.04, "isotope": "2H", "quadrupole_coupling_size_MHz": 0.119, "highest_NQR_line_MHz": 0.091}, "H2": {"Vzz_1e21_V_per_m2": 3.64, "asymmetry": 0.16, "isotope": "2H", "quadrupole_coupling_size_MHz": 0.252, "highest_NQR_line_MHz": 0.199}, "H3": {"Vzz_1e21_V_per_m2": 1.58, "asymmetry": 0.05, "isotope": "2H", "quadrupole_coupling_size_MHz": 0.109, "highest_NQR_line_MHz": 0.083}, "H4": {"Vzz_1e21_V_per_m2": 1.76, "asymmetry": 0.08, "isotope": "2H", "quadrupole_coupling_size_MHz": 0.122, "highest_NQR_line_MHz": 0.094}, "H5": {"Vzz_1e21_V_per_m2": 3.56, "asymmetry": 0.15, "isotope": "2H", "quadrupole_coupling_size_MHz": 0.246, "highest_NQR_line_MHz": 0.194}, "H6": {"Vzz_1e21_V_per_m2": 3.42, "asymmetry": 0.15, "isotope": "2H", "quadrupole_coupling_size_MHz": 0.236, "highest_NQR_line_MHz": 0.186}}}, "ground_state": {"method": "r²SCAN", "program": "dft", "energy_above_hull_meV_per_atom": 218, "magnetic_order": "none"}, "notes_on_the_results": {"notes": ["By Löwdin's projections, B's p orbital along the axis of Vzz holds 0.72 electrons, and the two across it 0.92 each on average. These counts move charge from anions to cations, so they compare only between sites with like neighbours, and to about 0.03 electron. In our tests such counts followed large changes of a gradient, but not always those of about 10%.", "Where the asymmetry is near 1, Vzz's sign and axis say little."]}, "run_times": {"this_property": ["r²SCAN single point with electric field gradients (40 atoms, 112 k-points): 7 s on 16 vCPUs (AMD EPYC).", "r²SCAN single point (40 atoms, 112 k-points): 12 s on 16 vCPUs (AMD EPYC).", "Together these used 5.1 vCPU-minutes."]}}